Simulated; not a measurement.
{"subject": "A step of wet etching: the Ti–O bond of Ti(OH)₃–OTi(OH)₃, attacked in water by HF, with no further water molecules", "context": "The cluster is a free molecule that stands for one site of TiO₂, with no lattice to hold it. A metal starts with at most four neighbours here, fewer than it has in many solids, and so may react far more easily than its film. Its levels include its uptake of water, which is taken to be fast, so they aren't like for like with a nonmetal's. It can take up only the case's own few waters, which it shares with any second metal, so it may still have too few. The etchant is met in dilute HF. Clusters and etchants are crossed systematically, so this needn't be a workable etch, and one step's rate isn't a film's etch rate.", "cluster_smiles": "[OH][Ti]([OH])([OH])[O:2][Ti:1]([OH])([OH])[OH]", "etchant_smiles": "[FH:3]", "numbered_atoms": "1 is the centre, 2 leaves it, and 3 or an atom like it attacks. Protons on N, O, S and halogens are free to move, so the names are of the starting forms.", "total_charge": 0, "method": {"search": "A learned potential (OrbMol-v2), with a correction for the solvent that we fitted to DFT, searched at random for the complexes, intermediates and saddles, with protons passing directly or by way of the other molecules. It kept only paths on which the named etchant breaks the named bond, though a water may bind the centre too, and which leave the cluster's other bonds whole. So an attack by another of the molecules, on another bond or on a capping group may be faster. It also left out structures with a further bridge to a metal, which can be much lower. Most of that search ran on a quicker network that we taught to copy the potential, which then refined the lowest. A second search tried more of the waters on each metal, and other ways of sharing them and their protons, at the minima and saddles of the likelier paths, and a third did so again at those that then seemed to decide the barrier. DFT converged those that seemed clearly lower, and ωB97M-V chose among them. B3LYP-D4 binds each of a metal's ligands about 10 kJ/mol more weakly than ωB97M-V. That, and its liking for H₃O⁺, were then allowed for in choosing those forms, the paths and the side wells. All structures are closed shells, so no path by way of radicals, or of the solid's own electrons and holes, was searched.", "structures_and_vibrations": "B3LYP-D4 in PySCF, in a C-PCM continuum of water with SMD's radii (but at least 2 Å for metals), then converged the lowest candidates, followed each saddle downhill to both its ends by relaxations in short steps, and gave the vibrations, by differences of its forces. Its basis is def2-SVP on H to F, and def2-TZVP on heavier atoms without the main groups' f functions, with diffuse functions on N, chalcogens and halogens. Every structure, vibration and energy here is from DFT or beyond. ", "energies": "Final energies are single points by PySCF, in the def2-TZVPD basis with density fitting, in SMD's continuum of water at 25 °C, with SMD18's radii for Br and I and at least 2 Å for each metal. Elements past Kr have def2's scalar-relativistic core potentials, and there is no other relativity, no spin–orbit coupling and no counterpoise correction. The second continuum is C-PCM, with 1.2 times the van der Waals radii (1.32 Å for H, and at least 2.4 Å for metals) and no surface tensions. The values in a vacuum are on the same structures. There most ions with two or more negative charges don't bind their last electrons, which only the basis holds in. CCSD(T) is a composite estimate of its basis limit in a vacuum, with ωB97M-V's solvation energy added: Hartree–Fock in quadruple zeta, MP2's correlation extrapolated from triple and quadruple zeta (both by PySCF), and Psi4's DLPNO-CCSD(T) less its local MP2 in triple zeta, with its normal cut-offs, but for a tight one on pairs and looser ones on triples. The bases are jun-cc-pV(n+d)Z for H, B to F and Al to Cl, cc-pwCVnZ for the d block, and aug-cc-pwCVnZ less its highest diffuse shell for the heavier p block, with core potentials from Cu on. The d block's outer cores and the heavier p block's d shells are correlated, and other cores are frozen. On 14 small reactions of ours, the local approximation was 0.014 eV (0.6% of their mean size) from canonical CCSD(T) on average, and at most 0.04 eV (3%), and bound every complex a little too weakly.", "charges_and_bond_orders": "Charges, Wiberg's bond orders (both in intrinsic atomic orbitals) and frontier levels are ωB97M-V's in SMD. Atoms are numbered by their lines in that point's own structure, and angles are in degrees.", "free_energies": "A free energy adds to each method's energy the zero-point and thermal terms of a rigid rotor and harmonic oscillator, with Grimme's free-rotor entropy for soft modes, at 1 mol/L. Each state is the lowest arrangement that was found for it, with no symmetry number or entropy of conformers, so values are for one bond. Changes of conformer and of hydrogen bonds, the moves of protons away from an intermediate's centre or within the reactants' and products' complexes, and a metal's uptake of water are all taken to be fast.", "barriers_and_rates": "The barrier is the largest rise in free energy along the path, from the separate reactants, their complex, or any intermediate that is reached before that rise's top. B3LYP-D4, with estimated thermal terms, judges which minima off the path are so reached. But where such a minimum seemed deep enough to raise the barrier, and its way in lay within about 30 kJ/mol of that top, ωB97M-V at 25 °C settles it for all methods. Every method's barrier is along the path that is lowest by ωB97M-V, which needn't be its own lowest. Rates are Eyring's, with no tunnelling or recrossing. The continuum is that of pure water at 25 °C at every temperature, which is a rough stand-in for a hot or concentrated bath, and its own entropy is counted in the energy. Bringing molecules together costs a gas's entropy here, so a barrier from the separate reactants probably grows too fast with temperature, by roughly 15 kJ/mol in 100 K, and these rates give no reliable activation energy."}, "known_errors": "These calculations missed their check against measurements, in every method. On 31 measured rates of molecules in water, ωB97M-V's barriers are 13 kJ/mol (17%) off on average, which is over a hundredfold in rate. It orders 49 of 53 clearly different pairs of molecules' rates rightly, but its differences are about as far off as the measured ones are large. Against 19 etch rates of Si, Ge and their compounds, each taken as one site's barrier, it's 27 kJ/mol (30%) off, and orders only 16 of 21 clear pairs rightly, so it doesn't predict selectivities. Its 22 activation energies are 30 kJ/mol (51%) too low on average. No molecule tested an oxidation, fluoride's attack on Si, or any bond of Si or Ge but Si–O, and nothing tested HfO₂, ZrO₂, a low-k film or any III–V compound but AlN. For metals, ωB97M-V's barriers are 15 kJ/mol (29%) too low on average for eight exchanges on dissolved Al and Ga. Against nine etch rates of metals' oxides they are 44 (54%) too low, and order only 8 of 14 clear pairs rightly. In our own tests, three new searches in place of the one, with an earlier and less thorough way of following them up, moved 102 barriers by 4 kJ/mol (6%) on average, 13 of them by over 10, and by at most 26. Converging and vibrating the structures again in a triple-zeta basis on every atom moved 21 smaller cases' barriers by 1.2 kJ/mol (1.4%) on average, and by at most 4. The forces leave out the grid's response. Adding it, on a finer grid, moved 34 structures' free energies by 0.3 kJ/mol on average (0.4% of a typical barrier), and by at most 3.", "separate_reactants": {"about": "The zero of every level is the cluster alone at 1 mol/L, and the etchant together with its waters at 1 mol/L, each in the continuum. Its metal has taken up no more water there, so the other levels include any that it then binds.", "cluster": {"centre": "Ti6", "centre's_charge": 1.53, "centre's_neighbours": [{"atoms": "Ti6–O5", "group": "O(Ti), which leaves", "length_ang": 1.803, "bond_order": 0.99, "charge": -0.75, "hydrogen_bonds_accepted": 0}, {"atoms": "Ti6–O7", "group": "OH", "length_ang": 1.813, "bond_order": 0.99, "charge": -0.79, "hydrogen_bonds_accepted": 0, "angle_from_the_leaving_atom": 113}, {"atoms": "Ti6–O8", "group": "OH", "length_ang": 1.843, "bond_order": 0.87, "charge": -0.8, "hydrogen_bonds_accepted": 1, "angle_from_the_leaving_atom": 102}, {"atoms": "Ti6–O9", "group": "OH", "length_ang": 1.822, "bond_order": 0.96, "charge": -0.8, "hydrogen_bonds_accepted": 0, "angle_from_the_leaving_atom": 112}], "highest_filled_eV": -11.124, "lowest_empty_eV": 0.459}, "etchant_with_its_waters": {"molecules": "HF", "highest_filled_eV": -14.328}}, "mechanism": "binding first: the metal takes a new group, beside its waters or in place of one, and the bond breaks afterwards", "lowest_path_found": [{"point": "the reactants' complex", "molecules": "Ti₂H₆O₇ + HF", "free_energy_at_25_C_kJ_per_mol": {"ωB97M-V": -6.7, "PBE0-D3(BJ)": -12.7, "r²SCAN-D4": -14.1, "LC-ωPBE-D3(BJ)": -8.9, "ωB97M-V in C-PCM": -4.4}, "energy_without_thermal_terms_by_ωB97M-V_kJ_per_mol": -42.7, "centre": "Ti6", "centre's_charge": 1.55, "centre's_neighbours": [{"atoms": "Ti6–O5", "group": "O(Ti), which leaves", "length_ang": 1.775, "bond_order": 1.08, "charge": -0.73, "hydrogen_bonds_accepted": 0}, {"atoms": "Ti6–O7", "group": "OH", "length_ang": 1.811, "bond_order": 1.01, "charge": -0.78, "hydrogen_bonds_accepted": 0, "angle_from_the_leaving_atom": 113}, {"atoms": "Ti6–O8", "group": "OH", "length_ang": 1.815, "bond_order": 0.98, "charge": -0.79, "hydrogen_bonds_accepted": 0, "angle_from_the_leaving_atom": 112}, {"atoms": "Ti6–O9", "group": "OH", "length_ang": 1.885, "bond_order": 0.73, "charge": -0.77, "hydrogen_bonds_accepted": 1, "angle_from_the_leaving_atom": 105}]}, {"point": "saddle 1", "what": "Between the two ends of its descents, Ti6–F10 forms and H17 moves from F10 to O3.", "unstable_mode_per_cm": "73i", "that_mode_mostly_changes": ["Ti6–F10", "O3–H17"], "free_energy_at_25_C_kJ_per_mol": {"ωB97M-V": -0.9, "PBE0-D3(BJ)": -1.1, "r²SCAN-D4": -10.7, "LC-ωPBE-D3(BJ)": 0.1, "ωB97M-V in C-PCM": -1.7}, "energy_without_thermal_terms_by_ωB97M-V_kJ_per_mol": -36.9, "centre": "Ti6", "centre's_charge": 1.52, "centre's_neighbours": [{"atoms": "Ti6–O5", "group": "O(Ti), which leaves", "length_ang": 1.863, "bond_order": 0.77, "charge": -0.74, "hydrogen_bonds_accepted": 0}, {"atoms": "Ti6–O7", "group": "OH", "length_ang": 1.831, "bond_order": 0.94, "charge": -0.81, "hydrogen_bonds_accepted": 0, "angle_from_the_leaving_atom": 113}, {"atoms": "Ti6–O8", "group": "OH", "length_ang": 1.824, "bond_order": 0.96, "charge": -0.8, "hydrogen_bonds_accepted": 0, "angle_from_the_leaving_atom": 115}, {"atoms": "Ti6–O9", "group": "OH", "length_ang": 1.812, "bond_order": 1.03, "charge": -0.76, "hydrogen_bonds_accepted": 0, "angle_from_the_leaving_atom": 103}, {"atoms": "Ti6–F10", "group": "FH", "length_ang": 2.461, "bond_order": 0.13, "charge": -0.55, "hydrogen_bonds_accepted": 0, "angle_from_the_leaving_atom": 82}], "other_changing_bonds": [{"atoms": "O3–H17", "length_ang": 1.329, "bond_order": 0.31}, {"atoms": "F10–H17", "length_ang": 1.053, "bond_order": 0.5}], "other_imaginary_modes_counted_as_real_per_cm": ["5i"]}, {"point": "intermediate 1", "what": "an intermediate with the bond whole, and a new group other than water on the metal", "molecules": "Ti₂H₇O₇F", "free_energy_at_25_C_kJ_per_mol": {"ωB97M-V": -46.5, "PBE0-D3(BJ)": -42.2, "r²SCAN-D4": -51.5, "LC-ωPBE-D3(BJ)": -44.9, "ωB97M-V in C-PCM": -47.0}, "energy_without_thermal_terms_by_ωB97M-V_kJ_per_mol": -95.6, "centre": "Ti6", "centre's_charge": 1.56, "centre's_neighbours": [{"atoms": "Ti6–O5", "group": "O(Ti), which leaves", "length_ang": 1.842, "bond_order": 0.85, "charge": -0.75, "hydrogen_bonds_accepted": 0}, {"atoms": "Ti6–O7", "group": "OH", "length_ang": 1.829, "bond_order": 0.94, "charge": -0.8, "hydrogen_bonds_accepted": 0, "angle_from_the_leaving_atom": 117}, {"atoms": "Ti6–O8", "group": "OH", "length_ang": 1.835, "bond_order": 0.93, "charge": -0.8, "hydrogen_bonds_accepted": 0, "angle_from_the_leaving_atom": 120}, {"atoms": "Ti6–O9", "group": "OH₂", "length_ang": 2.224, "bond_order": 0.27, "charge": -0.73, "hydrogen_bonds_accepted": 0, "angle_from_the_leaving_atom": 83}, {"atoms": "Ti6–F10", "group": "F", "length_ang": 1.823, "bond_order": 0.77, "charge": -0.52, "hydrogen_bonds_accepted": 0, "angle_from_the_leaving_atom": 97}]}, {"point": "saddle 2", "what": "Between the two ends of its descents, H14 moves from O7 to O5 and H17 moves from O8 to O7.", "unstable_mode_per_cm": "491i", "that_mode_mostly_changes": ["O5–H14", "O7–H14"], "free_energy_at_25_C_kJ_per_mol": {"ωB97M-V": 23.9, "PBE0-D3(BJ)": 18.6, "r²SCAN-D4": 12.4, "LC-ωPBE-D3(BJ)": 17.6, "ωB97M-V in C-PCM": 38.7}, "energy_without_thermal_terms_by_ωB97M-V_kJ_per_mol": -23.0, "centre": "Ti6", "centre's_charge": 1.48, "centre's_neighbours": [{"atoms": "Ti6–O5", "group": "O(Ti), which leaves", "length_ang": 1.931, "bond_order": 0.62, "charge": -0.81, "hydrogen_bonds_accepted": 1}, {"atoms": "Ti6–O8", "group": "O", "length_ang": 1.669, "bond_order": 1.74, "charge": -0.78, "hydrogen_bonds_accepted": 1, "angle_from_the_leaving_atom": 103}, {"atoms": "Ti6–O9", "group": "OH", "length_ang": 1.865, "bond_order": 0.82, "charge": -0.83, "hydrogen_bonds_accepted": 1, "angle_from_the_leaving_atom": 106}, {"atoms": "Ti6–F10", "group": "F", "length_ang": 1.841, "bond_order": 0.68, "charge": -0.57, "hydrogen_bonds_accepted": 0, "angle_from_the_leaving_atom": 112}], "other_changing_bonds": [{"atoms": "O5–H14", "length_ang": 1.306, "bond_order": 0.32}, {"atoms": "O7–H14", "length_ang": 1.138, "bond_order": 0.49}, {"atoms": "O8–H17", "length_ang": 1.909, "bond_order": 0.07}]}, {"point": "intermediate 2", "what": "an intermediate with the bond whole, and a new group other than water on the metal", "molecules": "Ti₂H₇O₇F", "free_energy_at_25_C_kJ_per_mol": {"ωB97M-V": -13.3, "PBE0-D3(BJ)": -7.4, "r²SCAN-D4": -18.0, "LC-ωPBE-D3(BJ)": -11.4, "ωB97M-V in C-PCM": -10.4}, "energy_without_thermal_terms_by_ωB97M-V_kJ_per_mol": -63.6, "centre": "Ti6", "centre's_charge": 1.56, "centre's_neighbours": [{"atoms": "Ti6–O5", "group": "OH(Ti), which leaves", "length_ang": 2.245, "bond_order": 0.25, "charge": -0.78, "hydrogen_bonds_accepted": 0}, {"atoms": "Ti6–O7", "group": "OH", "length_ang": 1.82, "bond_order": 1.02, "charge": -0.76, "hydrogen_bonds_accepted": 0, "angle_from_the_leaving_atom": 176}, {"atoms": "Ti6–O8", "group": "OH", "length_ang": 1.818, "bond_order": 0.99, "charge": -0.79, "hydrogen_bonds_accepted": 0, "angle_from_the_leaving_atom": 85}, {"atoms": "Ti6–O9", "group": "OH", "length_ang": 1.861, "bond_order": 0.84, "charge": -0.8, "hydrogen_bonds_accepted": 1, "angle_from_the_leaving_atom": 82}, {"atoms": "Ti6–F10", "group": "F", "length_ang": 1.836, "bond_order": 0.7, "charge": -0.55, "hydrogen_bonds_accepted": 0, "angle_from_the_leaving_atom": 79}]}, {"point": "saddle 3", "what": "Between the two ends of its descents, Ti6–O5 breaks.", "unstable_mode_per_cm": "71i", "that_mode_mostly_changes": ["O5–Ti6"], "free_energy_at_25_C_kJ_per_mol": {"ωB97M-V": -3.6, "PBE0-D3(BJ)": -1.3, "r²SCAN-D4": -8.5, "LC-ωPBE-D3(BJ)": -3.9, "ωB97M-V in C-PCM": -1.4}, "energy_without_thermal_terms_by_ωB97M-V_kJ_per_mol": -49.4, "centre": "Ti6", "centre's_charge": 1.57, "centre's_neighbours": [{"atoms": "Ti6–O5", "group": "OH(Ti), which leaves", "length_ang": 2.982, "bond_order": 0.06, "charge": -0.77, "hydrogen_bonds_accepted": 0}, {"atoms": "Ti6–O7", "group": "OH", "length_ang": 1.787, "bond_order": 1.07, "charge": -0.76, "hydrogen_bonds_accepted": 0, "angle_from_the_leaving_atom": 75}, {"atoms": "Ti6–O8", "group": "OH", "length_ang": 1.836, "bond_order": 0.89, "charge": -0.78, "hydrogen_bonds_accepted": 1, "angle_from_the_leaving_atom": 76}, {"atoms": "Ti6–O9", "group": "OH", "length_ang": 1.803, "bond_order": 1.05, "charge": -0.76, "hydrogen_bonds_accepted": 0, "angle_from_the_leaving_atom": 177}, {"atoms": "Ti6–F10", "group": "F", "length_ang": 1.817, "bond_order": 0.73, "charge": -0.54, "hydrogen_bonds_accepted": 0, "angle_from_the_leaving_atom": 73}]}, {"point": "the products' complex", "molecules": "TiH₄O₄ + TiH₃O₃F", "free_energy_at_25_C_kJ_per_mol": {"ωB97M-V": -13.2, "PBE0-D3(BJ)": -17.0, "r²SCAN-D4": -20.3, "LC-ωPBE-D3(BJ)": -16.0, "ωB97M-V in C-PCM": -1.4}, "energy_without_thermal_terms_by_ωB97M-V_kJ_per_mol": -59.3, "centre": "Ti6", "centre's_charge": 1.59, "centre's_neighbours": [{"atoms": "Ti6–O5", "group": "OH(Ti), which leaves", "length_ang": 3.824, "bond_order": 0, "charge": -0.79, "hydrogen_bonds_accepted": 1}, {"atoms": "Ti6–O7", "group": "OH", "length_ang": 1.788, "bond_order": 1.08, "charge": -0.77, "hydrogen_bonds_accepted": 0}, {"atoms": "Ti6–O8", "group": "OH", "length_ang": 1.789, "bond_order": 1.06, "charge": -0.78, "hydrogen_bonds_accepted": 0}, {"atoms": "Ti6–O9", "group": "OH", "length_ang": 1.848, "bond_order": 0.85, "charge": -0.8, "hydrogen_bonds_accepted": 1}, {"atoms": "Ti6–F10", "group": "F", "length_ang": 1.808, "bond_order": 0.78, "charge": -0.52, "hydrogen_bonds_accepted": 0}]}], "barrier": {"at_25_C_kJ_per_mol": {"ωB97M-V": 70.4, "PBE0-D3(BJ)": 60.8, "r²SCAN-D4": 63.9, "LC-ωPBE-D3(BJ)": 62.4, "ωB97M-V in C-PCM": 85.8}, "range_over_the_methods_kJ_per_mol": 25.0, "that_range_as_percent_of_ωB97M-V's_barrier": 35, "by_ωB97M-V_it_runs": "from intermediate 1 to saddle 2", "its_parts_by_ωB97M-V_kJ_per_mol": {"energy_in_a_vacuum": 84.1, "the_continuum": -11.5, "zero_point_energy": -4.8, "thermal_enthalpy": -3.7, "minus_T_times_entropy": 6.4}, "the_same_rise_by_the_structures'_B3LYP-D4_kJ_per_mol": 60.3}, "rates": [{"celsius": 25, "barrier_by_ωB97M-V_kJ_per_mol": 70.4, "log10_of_the_rate_per_second_with_1_mol_per_L_of_etchant": {"ωB97M-V": 0.5, "PBE0-D3(BJ)": 2.1, "r²SCAN-D4": 1.6, "LC-ωPBE-D3(BJ)": 1.9, "ωB97M-V in C-PCM": -2.2}}, {"celsius": 80, "barrier_by_ωB97M-V_kJ_per_mol": 71.7, "log10_of_the_rate_per_second_with_1_mol_per_L_of_etchant": {"ωB97M-V": 2.3, "PBE0-D3(BJ)": 3.7, "r²SCAN-D4": 3.2, "LC-ωPBE-D3(BJ)": 3.4, "ωB97M-V in C-PCM": 0.0}}], "another_path": {"mechanism": "binding first: the metal takes a new group, beside its waters or in place of one, and the bond breaks afterwards", "points": ["the reactants' complex", "saddle 1", "intermediate 1", {"point": "saddle 4", "what": "Between the two ends of its descents, Ti6–O5 breaks and H12 moves from O8 to O3.", "unstable_mode_per_cm": "86i", "that_mode_mostly_changes": ["O5–Ti6"], "free_energy_at_25_C_kJ_per_mol": {"ωB97M-V": 24.5, "PBE0-D3(BJ)": 27.0, "r²SCAN-D4": 20.6, "LC-ωPBE-D3(BJ)": 20.5, "ωB97M-V in C-PCM": 33.5}, "energy_without_thermal_terms_by_ωB97M-V_kJ_per_mol": -31.4, "centre": "Ti6", "centre's_charge": 1.57, "centre's_neighbours": [{"atoms": "Ti6–O5", "group": "O(Ti), which leaves", "length_ang": 2.948, "bond_order": 0.07, "charge": -0.72, "hydrogen_bonds_accepted": 0}, {"atoms": "Ti6–O7", "group": "OH", "length_ang": 1.777, "bond_order": 1.11, "charge": -0.76, "hydrogen_bonds_accepted": 0, "angle_from_the_leaving_atom": 77}, {"atoms": "Ti6–O8", "group": "OH", "length_ang": 1.857, "bond_order": 0.82, "charge": -0.78, "hydrogen_bonds_accepted": 1, "angle_from_the_leaving_atom": 76}, {"atoms": "Ti6–O9", "group": "OH", "length_ang": 1.803, "bond_order": 1.05, "charge": -0.75, "hydrogen_bonds_accepted": 0, "angle_from_the_leaving_atom": 176}, {"atoms": "Ti6–F10", "group": "F", "length_ang": 1.816, "bond_order": 0.74, "charge": -0.53, "hydrogen_bonds_accepted": 0, "angle_from_the_leaving_atom": 73}]}, "the products' complex"], "barrier_at_25_C_kJ_per_mol": {"ωB97M-V": 71.0, "PBE0-D3(BJ)": 69.3, "r²SCAN-D4": 72.1, "LC-ωPBE-D3(BJ)": 65.4, "ωB97M-V in C-PCM": 80.5}}, "net_reaction": {"about": "That bond's reaction with the neutral reagent, between separate molecules in the continuum with no explicit water, each at 1 mol/L but for water, which is pure. Against eight measured equilibria, ωB97M-V's net reactions are 28 kJ/mol (109%) too favourable for the four in which HF replaces a borate's OH, and 6 (47%) off on average for the rest. Against the NBS tables (Wagman et al., J. Phys. Chem. Ref. Data 11, Suppl. 2, 1982), ωB97M-V in SMD hydrates a lone HF 14 kJ/mol (43%) too weakly, and a water 4 kJ/mol (16%) too strongly, which by itself makes the side with HF too high.", "smiles": "F + [OH][Ti]([OH])([OH])[O][Ti]([OH])([OH])[OH] >> [OH][Ti]([OH])([OH])[F] + [OH][Ti]([OH])([OH])[OH]", "free_energy_at_25_C_kJ_per_mol": {"ωB97M-V": -37.7, "PBE0-D3(BJ)": -33.2, "r²SCAN-D4": -36.6, "LC-ωPBE-D3(BJ)": -39.4, "CCSD(T)": -19.1, "ωB97M-V in C-PCM": -35.1}, "energy_without_thermal_terms_by_ωB97M-V_kJ_per_mol": -18.0}, "other_saddles_or_held_points": {"about": "These are the structures' own B3LYP-D4 energies, with no thermal terms, above the reactants' complex. None is on the paths above.", "list": [{"between": ["the reactants' complex", "intermediate 2"], "is_a_saddle": true, "energy_kJ_per_mol": 60.4, "changing_bonds_ang": ["O–H 1.18", "Ti–F 2.36", "F–H 1.18"]}]}, "starts_in_the_search": 10784, "series": ["M(OH)₃–OM(OH)₃, in which what changes is the element M", "Ti(OH)₃–OTi(OH)₃ with each etchant"], "structures_ang": {"the separate cluster": ["O -1.790 0.089 1.139", "Ti -1.067 1.429 0.166", "O -0.587 2.858 1.194", "O -2.197 2.038 -1.131", "O 0.405 0.627 -0.563", "Ti 1.207 -0.985 -0.468", "O 2.856 -0.917 0.282", "O 0.030 -1.947 0.574", "O 1.415 -1.752 -2.107", "H -1.312 -0.775 1.121", "H -0.229 2.789 2.094", "H -2.827 1.477 -1.610", "H 3.134 -0.312 0.989", "H 0.258 -2.747 1.076", "H 0.703 -1.872 -2.757"], "the reactants' complex": ["O 0.932 2.980 -0.808", "Ti -0.386 1.748 -0.540", "O -1.767 2.036 -1.685", "O -0.895 1.879 1.177", "O 0.250 0.051 -0.852", "Ti 0.877 -1.505 -0.270", "O 0.825 -2.798 -1.536", "O 2.605 -1.378 0.274", "O -0.223 -1.975 1.187", "F -1.531 -0.415 2.481", "H 1.131 3.371 -1.675", "H -2.673 2.278 -1.436", "H -1.181 1.102 1.713", "H 0.208 -2.821 -2.287", "H 2.985 -0.602 0.717", "H -0.174 -2.857 1.591", "H -0.984 -1.093 1.948"], "saddle 1": ["O 1.419 2.703 1.263", "Ti 0.828 1.661 -0.103", "O 2.104 0.323 -0.544", "O 0.487 2.737 -1.519", "O -0.520 0.613 0.348", "Ti -1.267 -1.090 0.450", "O -1.693 -1.795 -1.185", "O -0.587 -2.165 1.758", "O -2.909 -0.760 1.143", "F 0.925 -1.736 -0.462", "H 1.396 2.442 2.199", "H 2.809 0.436 -1.201", "H -0.178 2.565 -2.206", "H -0.983 -2.176 -1.728", "H 0.244 -2.650 1.630", "H -3.595 -0.237 0.696", "H 1.519 -0.870 -0.541"], "intermediate 1": ["O 1.155 0.080 1.789", "Ti -0.225 -1.122 1.527", "O 0.258 -2.816 2.001", "O -1.675 -0.685 2.524", "O -0.514 -0.970 -0.237", "Ti -0.605 0.220 -1.639", "O -1.325 1.864 -1.286", "O 0.463 -0.014 -3.112", "O 1.271 1.016 -0.750", "F -2.103 -0.467 -2.420", "H 1.285 0.602 2.597", "H 0.940 -3.342 1.551", "H -2.354 -0.038 2.271", "H -0.801 2.647 -1.055", "H 1.405 0.219 -3.089", "H 1.482 1.951 -0.899", "H 1.344 0.855 0.226"], "saddle 2": ["O 1.596 -1.532 1.790", "Ti 0.071 -1.496 0.798", "O 0.260 -2.201 -0.848", "O -1.235 -2.332 1.758", "O -0.387 0.260 0.446", "Ti -1.013 1.048 -1.203", "O 0.746 2.212 1.335", "O -0.292 2.553 -1.187", "O -0.360 -0.051 -2.560", "F -2.848 1.189 -1.257", "H 2.491 -1.582 1.416", "H 0.119 -1.620 -1.635", "H -2.045 -2.699 1.367", "H 0.260 1.225 1.040", "H 1.708 2.082 1.427", "H 0.332 0.227 -3.181", "H 0.600 2.716 0.492"], "intermediate 2": ["O 2.257 0.267 1.089", "Ti 0.645 1.035 1.434", "O 0.257 2.318 0.235", "O 0.460 1.681 3.113", "O -0.575 -0.319 0.997", "Ti -0.764 -1.162 -1.075", "O -1.037 -1.901 -2.715", "O 0.976 -1.649 -0.869", "O -1.008 0.629 -1.517", "F -2.119 -2.060 -0.222", "H 2.966 0.636 0.536", "H -0.204 1.918 -0.552", "H 0.993 1.415 3.881", "H -1.894 -2.021 -3.154", "H 1.587 -1.207 -0.247", "H -1.151 0.858 -2.450", "H -1.388 -0.438 1.517"], "saddle 3": ["O 1.919 -3.045 -0.837", "Ti 0.856 -1.597 -0.588", "O 0.444 -0.670 -2.131", "O -0.673 -2.141 0.214", "O 1.548 -0.299 0.475", "Ti -0.583 1.754 0.849", "O -0.282 1.694 -0.911", "O -1.326 0.208 1.503", "O -1.802 3.055 1.119", "F 0.855 2.293 1.820", "H 2.567 -3.176 -1.548", "H -0.221 -0.973 -2.770", "H -1.075 -1.409 0.747", "H -0.056 0.904 -1.466", "H -2.168 0.228 1.989", "H -2.270 3.526 0.410", "H 2.267 -0.353 1.124"], "the products' complex": ["O 2.664 -1.325 1.778", "Ti 1.317 -0.701 0.758", "O 0.550 0.713 1.558", "O 1.877 -0.183 -0.923", "O 0.024 -1.974 0.436", "Ti -1.770 0.949 -1.255", "O -0.178 1.191 -2.033", "O -2.015 -0.786 -0.890", "O -1.658 1.857 0.351", "F -3.124 1.542 -2.296", "H 2.967 -0.975 2.632", "H -0.241 1.193 1.202", "H 2.794 0.044 -1.148", "H 0.641 0.717 -1.721", "H -1.331 -1.324 -0.404", "H -2.398 1.833 0.981", "H -0.118 -2.771 0.973"], "saddle 4": ["O 0.336 -3.641 -0.755", "Ti 0.331 -1.833 -0.386", "O 0.022 -1.376 1.565", "O 1.835 -0.868 -0.974", "O -0.945 -1.014 -1.050", "Ti -0.824 1.835 -0.306", "O 0.764 1.545 -1.048", "O -1.046 0.958 1.316", "O -0.869 3.590 0.103", "F -2.242 1.641 -1.422", "H -0.355 -4.113 -1.246", "H -0.393 -0.451 1.624", "H 2.744 -1.152 -0.791", "H 1.299 0.695 -1.049", "H -1.283 1.456 2.116", "H -0.098 4.181 0.069", "H 0.724 -1.454 2.233"]}, "run_times": ["search by a learned potential (OrbMol-v2) plus a model of solvation, 4 runs (15 to 17 atoms): 144 to 1,011 s each on 16 vCPUs (AMD EPYC).", "convergence of saddles, with the descents to their ends, by B3LYP-D4 in C-PCM water, in PySCF, 6 runs (17 atoms): 483 to 722 s each on 8 vCPUs (AMD EPYC, Intel Xeon).", "relaxation of the lowest candidates by B3LYP-D4 in C-PCM water, in PySCF, 5 runs (15 to 17 atoms): 350 to 499 s each on 8 vCPUs (AMD EPYC, Intel Xeon).", "vibrations by B3LYP-D4 in C-PCM water, in PySCF, 10 runs (15 to 17 atoms): 313 to 626 s each on 16 vCPUs (AMD EPYC, Intel Xeon).", "def2-TZVPD single points in PySCF, in four functionals in SMD water, and in ωB97M-V also in C-PCM and a vacuum, 14 runs (2 to 17 atoms): 11 to 1,126 s each on 4 vCPUs (AMD EPYC, Intel Xeon).", "search by a learned potential (OrbMol-v2) plus a model of solvation, 3 runs (2 to 9 atoms): 11 to 205 s each on 4 vCPUs (AMD EPYC, Intel Xeon).", "relaxation of the lowest candidates by B3LYP-D4 in C-PCM water, in PySCF, 3 runs (2 to 9 atoms): 12 to 163 s each on 4 vCPUs (AMD EPYC).", "vibrations by B3LYP-D4 in C-PCM water, in PySCF, 3 runs (2 to 9 atoms): 7 to 149 s each on 4 vCPUs (AMD EPYC)."]}